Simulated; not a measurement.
{"material": "Hf0.5Zr0.5O2 with Ga on 6.25% of the cation sites and compensating vacancies on 1.56% of the O sites, as a (111) film at +2% biaxial strain", "wanted": "its permittivity, stiffness and piezoelectric constants", "series": ["Hf0.5Zr0.5O2 with 2 X on cation sites and 1 anion vacancy, in a cell of 32 formula units, as a (111) film at +2% strain: the element X changes", "Hf0.5Zr0.5O2 with 2 Ga on cation sites and 1 anion vacancy, in a cell of 32 formula units, as a (111) film: the strain changes", "Fluorite oxides with 2 Ga on cation sites and 1 anion vacancy, in a cell of 32 formula units, as a (111) film at +2% strain: the host changes", "Hf0.5Zr0.5O2 with 2n Ga on cation sites and n anion vacancies, in a cell of 32 formula units, as a (111) film at +2% strain: the number n changes"], "method": "Plane-wave PAW DFT in our DFT code, at 0 K, in a neutral periodic cell of 32 formula units, Hf15Zr15Ga2O63, with a smooth cutoff centred at 570 eV (510 in HSE06). Structures were searched with the learned potential PET-MAD, and relaxed on the forces of r²SCAN+rVV10. The cations are in one fixed quasi-random arrangement. Vacancies and guest anions are on the lowest sites that a search of each stress-free phase found. The search for the tetragonal phase leans against forms in which Hf and Zr lose their eighth bond, so such a form can lie lower. The film is a bulk cell with no surfaces, whose plane is held at this strain from the same composition's stress-free polar phase (positive is tensile). It can stretch and shear out of that plane. The other phases are clamped to that plane, each in the lowest of the orientations that fit it best. One that wasn't found may last in an orientation that fits less well. Values in r²SCAN, PBEsol and LDA are each relaxed again in that functional, on its own lattice. Gaps are between the last filled and the first empty level on four k-points that include Γ, after a search for lower electronic states, and HSE06's are on the r²SCAN+rVV10 structures. Optical permittivities and Born charges are by perturbation theory, on k-points that our DFT code refines. The ions' harmonic response, the stiffness and the Berry phases are by finite differences on the k-point (¼, ¼, ¼).", "definitions": "Permittivities are relative and at fixed strain, stiffnesses are at fixed field, and piezoelectric constants are the proper ones. All are those of one domain, with no part from moving walls, hopping defects or a change of phase. Axes 1, 2 and 3 are x, y and z, which lie along or near each cell's a, b and c. In the polar phase a is the long axis, and c points along the polarisation as counted from the fluorite structure. The tetragonal phase has a cell like the fluorite's, and its fourfold axis is that of its largest shift, which is usually a. d33f is along the normal of the film, with the plane across it clamped. A mean is a third of the trace. Stiffnesses are the slopes of the stress in the strained state, and C13 is that of σ3. The effective polar frequency is that at which one vibration with all the Born charges' strength would give the ions' part of the permittivity. The shifts are means along axis 3, for a field or a strain along it, and linearity is tested only there. Coordinations are Hoppe's effective ones.", "known_errors": ["Mean errors of r²SCAN+rVV10 against measurements at room temperature, with marks that were set beforehand: monoclinic and polar fluorites' static permittivity, 17% on 4 values (mark 25%); bulk yttria-stabilised zirconia's static permittivity, 21% on 4 values (mark 20%) and 44% on 1 change with doping, which misses; doped tetragonal and cubic films' static permittivity, 41% on 6 values (mark 25%), which misses; yttria-stabilised zirconia's optical permittivity, 9% on 1 value (mark 10%).", "For HfO2 and its alloys alone, the sizes were off by these amounts: static permittivity −31 to +145% (8 values).", "For ZrO2 and its alloys alone, the sizes were off by these amounts: static permittivity −11 to +27% (6 values); optical permittivity +9% (1 value).", "Laboratories differ by up to about half on these permittivities. Stiffnesses, piezoelectric constants, strained films and uncompensated vacancies weren't checked against measurements.", "Against denser k-meshes, in one or two doped cells, the semilocal permittivities, stiffnesses and e33 moved by 0.2% at most, and the shears' e by under 2%, but the one k-point splits tetragonal HfO2's two equal principal values by up to 6%.", "In 16 polar cells VASP, along our DFT code's patterns of shifts, differed on average by 2.9% in the ions' part of ε33, 3.7% in e33 and 0.6% in C33.", "In 3 doped hafnias, the standard deviation between two or three quasi-random arrangements was 0 to 2% in the monoclinic phase's mean static permittivity, 1 to 5% in the polar one's, 18 to 39% in the tetragonal one's and 7 to 43% in e33.", "In 5 doped zirconias, the standard deviation between two or three quasi-random arrangements was 0 to 1% in the monoclinic phase's mean static permittivity, 1 to 10% in the polar one's, 2 to 7% in the tetragonal one's and 3 to 32% in e33."], "doubts": ["Some of these results are doubtful; see the notes after them."], "phases": {"polar orthorhombic (Pca2₁)": {"mean_static_permittivity": {"r²SCAN+rVV10": 26.6, "r²SCAN": 31.6, "PBEsol": 27.8, "LDA": 25.8}, "static_permittivity_normal_to_the_film": {"r²SCAN+rVV10": 27.0, "r²SCAN": 34.6, "PBEsol": 28.0, "LDA": 26.1}, "static_permittivity_11_22_33": {"r²SCAN+rVV10": [20.7, 28.2, 30.8], "r²SCAN": [21.0, 31.7, 42.2], "PBEsol": [22.0, 29.9, 31.5], "LDA": [20.9, 27.4, 29.1]}, "mean_optical_permittivity": {"r²SCAN+rVV10": 4.82, "r²SCAN": 4.78, "PBEsol": 5.25, "LDA": 5.25}, "e33_C_per_m2": {"r²SCAN+rVV10": -1.42, "r²SCAN": -2.71, "PBEsol": -1.39, "LDA": -1.28}, "e31_C_per_m2": {"r²SCAN+rVV10": -2.74, "r²SCAN": -5.53, "PBEsol": -2.64, "LDA": -1.7}, "e32_C_per_m2": {"r²SCAN+rVV10": -2.1, "r²SCAN": -4.69, "PBEsol": -2.04, "LDA": -1.7}, "e15_C_per_m2": {"r²SCAN+rVV10": -0.45, "r²SCAN": -0.79, "PBEsol": -0.45, "LDA": -0.25}, "e24_C_per_m2": {"r²SCAN+rVV10": 0.78, "r²SCAN": 0.76, "PBEsol": 0.81, "LDA": 0.89}, "d33f_pm_per_V": {"r²SCAN+rVV10": -0.47, "r²SCAN": 3.35, "PBEsol": -0.39, "LDA": 0.11}, "C11_C22_C33_GPa": {"r²SCAN+rVV10": [261, 355, 375], "r²SCAN": [154, 269, 347], "PBEsol": [258, 339, 359], "LDA": [317, 370, 382]}, "C23_C13_C12_GPa": {"r²SCAN+rVV10": [114, 69, 86], "r²SCAN": [70, 16, -5], "PBEsol": [110, 72, 86], "LDA": [125, 97, 119]}, "C44_C55_C66_GPa": {"r²SCAN+rVV10": [74, 42, 94], "r²SCAN": [71, -84, 79], "PBEsol": [69, 41, 91], "LDA": [73, 58, 103]}, "gap_eV": {"r²SCAN+rVV10": 3.92, "r²SCAN": 3.99, "PBEsol": 3.52, "LDA": 3.49, "HSE06": 5.06}, "lattice_constants_A": {"r²SCAN+rVV10": [5.295, 5.059, 5.086], "r²SCAN": [5.311, 5.076, 5.097], "PBEsol": [5.285, 5.054, 5.079], "LDA": [5.234, 5.016, 5.037]}, "what_explains_them_in_r²SCAN+rVV10": {"angles_deg": [91.6, 91.4, 91.4], "volume_per_cation_site_A3": 34.02, "density_g_per_cm3": 7.92, "by_element": {"Ga": {"coordination": 5.1, "bond_A": 1.979, "bader_charge_e": 2.0, "mean_born_charge_e": 3.48, "shift_against_O_pm_per_MV_per_cm": 0.84, "shift_against_O_pm_per_percent_of_strain": -1.21}, "Hf": {"coordination": 6.5, "bond_A": 2.132, "bader_charge_e": 2.73, "mean_born_charge_e": 5.22, "shift_against_O_pm_per_MV_per_cm": 1.19, "shift_against_O_pm_per_percent_of_strain": -1.04}, "Zr": {"coordination": 6.4, "bond_A": 2.142, "bader_charge_e": 2.69, "mean_born_charge_e": 5.28, "shift_against_O_pm_per_MV_per_cm": 1.11, "shift_against_O_pm_per_percent_of_strain": -1.01}, "O": {"coordination": 3.3, "bond_A": 2.128, "bader_charge_e": -1.35, "mean_born_charge_e": -2.61}}, "mean_stress_in_the_plane_GPa": 5.2, "anions'_mean_polar_shift_A": 0.23, "vacancies'_and_guest_anions'_sites": [{"what": "anion vacancy", "bonded_sites": ["Ga", "Zr", "Zr"], "nearest_dopant_A": 2.2}], "effective_polar_frequency_per_cm": 275, "ions'_part_of_the_permittivity_33": {"linear": 26.0, "between fields of ±1 MV/cm": 26.2}, "with_the_ions_clamped": {"e33_C_per_m2": 0.55, "C33_GPa": 425}, "ions'_part_of_e33_C_per_m2": {"linear": -1.97, "between strains of ±0.5%": -1.98}}}, "tetragonal (P4₂/nmc)": {"orientation": "It has its fourfold axis at about 55° to the film's normal.", "mean_static_permittivity": {"r²SCAN+rVV10": 39.0, "r²SCAN": 46.6, "PBEsol": 42.7, "LDA": 37.1}, "static_permittivity_normal_to_the_film": {"r²SCAN+rVV10": 36.1, "r²SCAN": 40.7, "PBEsol": 38.4, "LDA": 32.9}, "static_permittivity's_principal_values": {"r²SCAN+rVV10": [18.4, 44.3, 54.3], "r²SCAN": [18.4, 43.1, 78.2], "PBEsol": [19.6, 46.1, 62.4], "LDA": [19.4, 44.4, 47.4]}, "mean_optical_permittivity": {"r²SCAN+rVV10": 4.81, "r²SCAN": 4.78, "PBEsol": 5.23, "LDA": 5.25}, "gap_eV": {"r²SCAN+rVV10": 4.52, "r²SCAN": 4.57, "PBEsol": 4.01, "LDA": 4.01, "HSE06": 5.66}, "lattice_constants_A": {"r²SCAN+rVV10": [5.23, 5.079, 5.084], "r²SCAN": [5.248, 5.091, 5.098], "PBEsol": [5.217, 5.075, 5.079], "LDA": [5.164, 5.036, 5.038]}, "share_of_Hf_and_Zr_with_eight_bonds_of_those_that_vacancies_allow": {"r²SCAN+rVV10": 0.57, "r²SCAN": 0.53, "PBEsol": 0.53, "LDA": 0.57}, "what_explains_them_in_r²SCAN+rVV10": {"angles_deg": [91.4, 92.2, 91.9], "volume_per_cation_site_A3": 33.7, "density_g_per_cm3": 7.995, "by_element": {"Ga": {"coordination": 4.1, "bond_A": 1.898, "bader_charge_e": 1.99, "mean_born_charge_e": 3.28, "shift_against_O_pm_per_MV_per_cm": 0.82}, "Hf": {"coordination": 6.0, "bond_A": 2.106, "bader_charge_e": 2.72, "mean_born_charge_e": 5.18, "shift_against_O_pm_per_MV_per_cm": 1.71}, "Zr": {"coordination": 6.6, "bond_A": 2.156, "bader_charge_e": 2.7, "mean_born_charge_e": 5.33, "shift_against_O_pm_per_MV_per_cm": 1.82}, "O": {"coordination": 3.1, "bond_A": 2.114, "bader_charge_e": -1.35, "mean_born_charge_e": -2.61}}, "mean_stress_in_the_plane_GPa": 2.3, "anions'_mean_tetragonal_shift_along_a_b_c_A": [0.32, 0.01, 0.02], "vacancies'_and_guest_anions'_sites": [{"what": "anion vacancy", "bonded_sites": ["Ga", "Hf", "Hf", "Hf"], "nearest_dopant_A": 2.4}], "effective_polar_frequency_per_cm": 219, "ions'_part_of_the_permittivity_33": {"linear": 39.4, "between fields of ±1 MV/cm": 39.8}}}, "monoclinic (P2₁/c)": {"orientation": "It has its long axis (when stress-free) at about 55° to the film's normal, its twofold axis at about 55° to the film's normal and the normal within its obtuse angle.", "mean_static_permittivity": {"r²SCAN+rVV10": 22.4, "r²SCAN": 21.7, "PBEsol": 22.0, "LDA": 20.3}, "static_permittivity_normal_to_the_film": {"r²SCAN+rVV10": 23.4, "r²SCAN": 22.0, "PBEsol": 22.4, "LDA": 20.7}, "static_permittivity's_principal_values": {"r²SCAN+rVV10": [19.8, 21.2, 26.2], "r²SCAN": [19.0, 20.9, 25.3], "PBEsol": [19.5, 21.4, 25.1], "LDA": [18.8, 20.5, 21.8]}, "mean_optical_permittivity": {"r²SCAN+rVV10": 4.82, "r²SCAN": 4.79, "PBEsol": 5.24, "LDA": 5.25}, "gap_eV": {"r²SCAN+rVV10": 4.19, "r²SCAN": 4.26, "PBEsol": 3.69, "LDA": 3.67, "HSE06": 5.33}, "lattice_constants_A": {"r²SCAN+rVV10": [5.12, 5.284, 4.953], "r²SCAN": [5.142, 5.294, 4.967], "PBEsol": [5.113, 5.285, 4.943], "LDA": [5.064, 5.245, 4.903]}, "what_explains_them_in_r²SCAN+rVV10": {"angles_deg": [90.5, 95.1, 90.8], "volume_per_cation_site_A3": 33.36, "density_g_per_cm3": 8.077, "by_element": {"Ga": {"coordination": 5.0, "bond_A": 1.985, "bader_charge_e": 1.99, "mean_born_charge_e": 3.49, "shift_against_O_pm_per_MV_per_cm": 0.61}, "Hf": {"coordination": 6.6, "bond_A": 2.121, "bader_charge_e": 2.72, "mean_born_charge_e": 5.16, "shift_against_O_pm_per_MV_per_cm": 0.57}, "Zr": {"coordination": 6.6, "bond_A": 2.132, "bader_charge_e": 2.68, "mean_born_charge_e": 5.25, "shift_against_O_pm_per_MV_per_cm": 0.6}, "O": {"coordination": 3.3, "bond_A": 2.115, "bader_charge_e": -1.35, "mean_born_charge_e": -2.59}}, "mean_stress_in_the_plane_GPa": -2.3, "vacancies'_and_guest_anions'_sites": [{"what": "anion vacancy", "bonded_sites": ["Ga", "Hf", "Zr"], "nearest_dopant_A": 2.1}], "effective_polar_frequency_per_cm": 309, "ions'_part_of_the_permittivity_33": {"linear": 15.9, "between fields of ±1 MV/cm": 15.9}}}}, "changes": {"from": "Hf0.5Zr0.5O2 with Ga on 6.25% of the cation sites and compensating vacancies on 1.56% of the O sites, as a (111) film at 0% biaxial strain", "the polar phase's static permittivity normal to the film": {"r²SCAN+rVV10": 1.6, "r²SCAN": 8.4, "PBEsol": 1.3, "LDA": 0.6, "methods_agree_on_the_sign": "yes"}, "the polar phase's e33, in C/m²": {"r²SCAN+rVV10": -0.13, "r²SCAN": -1.53, "PBEsol": -0.16, "LDA": 0.01, "methods_agree_on_the_sign": "too close to tell"}, "the polar phase's d33 with its plane clamped, in pm/V": {"r²SCAN+rVV10": 2.76, "r²SCAN": 7.39, "PBEsol": 2.65, "LDA": 2.19, "methods_agree_on_the_sign": "yes"}, "the tetragonal phase's static permittivity normal to the film, with its fourfold axis at about 55° to the film's normal": {"r²SCAN+rVV10": -13.9, "r²SCAN": -4.6, "PBEsol": -18.9, "LDA": -7.0, "methods_agree_on_the_sign": "yes", "note": "In at least one method the other case's tetragonal cell is far from its pure phase."}}, "r²SCAN+rVV10_structure_of_the_polar_phase": {"cell_A": [[10.587, -0.139, -0.152], [-0.11, 10.116, -0.152], [-0.11, -0.139, 10.171]], "fractional_positions": {"Ga": "0.9940 0.9906 0.9868; 0.7749 0.5103 0.7341", "Hf": "0.9865 0.9882 0.5005; 0.0168 0.7622 0.2408; 0.9880 0.4914 0.4982; 0.0075 0.2524 0.7447; 0.7347 0.7556 0.5041; 0.7391 0.2648 0.5092; 0.5161 0.7524 0.7496; 0.5169 0.7517 0.2470; 0.4735 0.4909 0.0053; 0.4861 0.4903 0.5046; 0.5104 0.2546 0.7441; 0.2702 0.9927 0.2521; 0.2379 0.7572 0.0036; 0.2341 0.7578 0.5016; 0.2279 0.2520 0.0010", "Zr": "0.0137 0.7599 0.7525; 0.9771 0.4903 0.9945; 0.0156 0.2523 0.2479; 0.7670 0.9949 0.7535; 0.7611 0.9852 0.2649; 0.7389 0.7543 0.9925; 0.7685 0.4948 0.2553; 0.7213 0.2817 0.9845; 0.4892 0.9902 0.0036; 0.4853 0.9888 0.5046; 0.5194 0.2571 0.2529; 0.2664 0.9922 0.7570; 0.2612 0.4963 0.7506; 0.2641 0.4905 0.2551; 0.2369 0.2566 0.5032", "O": "0.8646 0.8607 0.8719; 0.8865 0.8605 0.6235; 0.8622 0.8524 0.3742; 0.8965 0.8956 0.1202; 0.9297 0.5999 0.8245; 0.8216 0.5934 0.5689; 0.9376 0.5943 0.3231; 0.8210 0.6002 0.0831; 0.8395 0.3806 0.8628; 0.8932 0.3598 0.6199; 0.8643 0.3579 0.3729; 0.8784 0.3449 0.1158; 0.9208 0.1079 0.8535; 0.8271 0.1005 0.5864; 0.9295 0.0926 0.3279; 0.6133 0.8893 0.8755; 0.6365 0.8945 0.6254; 0.6145 0.8902 0.3765; 0.6459 0.8886 0.1251; 0.6822 0.6516 0.8174; 0.5697 0.6607 0.5721; 0.6820 0.6569 0.3254; 0.5678 0.6582 0.0716; 0.5855 0.3787 0.8870; 0.6430 0.3995 0.6387; 0.6162 0.3911 0.3840; 0.6296 0.4015 0.1290; 0.6749 0.1555 0.8240; 0.5741 0.1613 0.5738; 0.6866 0.1561 0.3323; 0.5969 0.1473 0.0853; 0.3635 0.8571 0.8784; 0.3863 0.8566 0.6287; 0.3624 0.8578 0.3772; 0.3957 0.8601 0.1281; 0.4299 0.5946 0.8286; 0.3209 0.5936 0.5725; 0.4353 0.5908 0.3262; 0.3159 0.5934 0.0805; 0.3431 0.3635 0.8789; 0.3881 0.3614 0.6283; 0.3654 0.3572 0.3786; 0.3842 0.3526 0.1275; 0.4309 0.0976 0.8340; 0.3257 0.0962 0.5819; 0.4368 0.0932 0.3283; 0.3234 0.0937 0.0772; 0.1134 0.8964 0.8856; 0.1366 0.8946 0.6274; 0.1120 0.8924 0.3784; 0.1525 0.8775 0.1362; 0.1799 0.6599 0.8260; 0.0729 0.6572 0.5765; 0.1809 0.6577 0.3239; 0.0661 0.6575 0.0694; 0.0971 0.3856 0.8740; 0.1365 0.3908 0.6241; 0.1154 0.3911 0.3758; 0.1330 0.3865 0.1241; 0.1754 0.1550 0.8230; 0.0726 0.1533 0.5763; 0.1827 0.1550 0.3255; 0.0643 0.1415 0.0777"}}, "notes_on_the_results": {"doubts": ["The polar phase's softest strain has a modulus of 91 GPa in r²SCAN+rVV10, 55 GPa in r²SCAN, 87 GPa in PBEsol and 93 GPa in LDA, so the constants d that involve it are uncertain.", "The methods disagree widely on the polar phase's e33, in C/m²: from -2.71 to -1.28.", "In every method the tetragonal cell has distorted with the cell's own period, and only 53 to 57% of the Hf and Zr that could have eight bonds keep them. That can halve its permittivity."]}, "run_times": ["one phase's search with PET-MAD, and its r²SCAN+rVV10 relaxations in our DFT code, 3 runs (95 atoms): 739 to 1,021 s each on 4 vCPUs (AMD EPYC).", "one phase's search with PET-MAD, and its r²SCAN+rVV10 relaxations in our DFT code, 3 runs (95 atoms): 730 to 1,269 s each on 8 vCPUs (AMD EPYC).", "one phase's r²SCAN+rVV10 relaxations in our DFT code as a clamped film, with starts and steps from PET-MAD, 3 runs (95 atoms): 288 to 697 s each on 8 vCPUs (AMD EPYC).", "r²SCAN+rVV10 relaxations and responses to fields and strains, for 3 phases, in our DFT code (95 atoms): 5,100 s on 16 vCPUs (AMD EPYC).", "the phases relaxed again in r²SCAN, in our DFT code, with steps from PET-MAD (95 atoms): 280 s on 8 vCPUs (AMD EPYC).", "r²SCAN relaxations and responses to fields and strains, for 3 phases, in our DFT code (95 atoms): 1,488 s on 16 vCPUs (AMD EPYC).", "the phases relaxed again in PBEsol, in our DFT code, with steps from PET-MAD (95 atoms): 252 s on 8 vCPUs (AMD EPYC).", "PBEsol relaxations and responses to fields and strains, for 3 phases, in our DFT code (95 atoms): 1,469 s on 16 vCPUs (AMD EPYC).", "the phases relaxed again in LDA, in our DFT code, with steps from PET-MAD (95 atoms): 248 s on 8 vCPUs (AMD EPYC).", "LDA relaxations and responses to fields and strains, for 3 phases, in our DFT code (95 atoms): 1,597 s on 16 vCPUs (AMD EPYC).", "HSE06 single points in our DFT code, with a search for lower electronic states (95 atoms): 27 s on one H200."]}